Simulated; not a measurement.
{"formula": "Sr3LuFeO6", "space_group": "R-3c", "property": "band gap", "method": {"name": "HSE06, without phonons or spin–orbit coupling", "program": "dft", "known_error": "In our tests on 44 magnetic insulators of 3d metals, HSE06 missed the measured gap, mostly an edge of absorption, by 0.7 eV on average, and was usually too wide."}, "notes": ["Whether the gap is direct is judged in the zone of the magnetic cell, which is twice as large as the crystal's primitive cell and folds its bands.", "Excitations within a partly filled d shell can absorb light far below this gap.", "The remaining notes are on the crystal's structure and ground state.", "r²SCAN+U can choose the wrong magnetic order, or give one to a crystal that really has none."], "values": {"band_gap_eV": 3.42, "gap_type": "indirect, but nearly direct", "least_direct_gap_eV": 3.43, "sizes_of_the_largest_moments_within_atomic_spheres_μB": {"Fe": 4.01, "O": 0.11}}, "structure": {"cell": {"a": 9.792, "c": 11.231}, "sites": [["Sr", "18e", 0.3661, 0, 0.25], ["Lu", "6a", 0, 0, 0.25], ["Fe", "6b", 0, 0, 0], ["O", "36f", 0.0204, 0.1745, 0.3867]], "relaxed_in": "r²SCAN+U (U = 2.5 eV on Fe)", "starting_structure": "a guess, made by putting other elements into another crystal's structure, and relaxing or resizing it with learned potentials"}, "ground_state": {"method": "r²SCAN+U", "program": "dft", "energy_above_hull_meV_per_atom": 20, "band_gap_eV": 2.4, "magnetic_order": "antiferromagnetic"}, "run_times": {"this_property": ["HSE06 single point with band energies (44 atoms, 16 k-points, bands at 4 k-points, spin-polarised): 4.4 min on 32 vCPUs (Intel Xeon)."]}}